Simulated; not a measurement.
{"material": "amorphous Si₅₈Zn₂₇La₁₅ oxide", "nominal_atomic_percent": {"La": 5.65, "O": 62.34, "Si": 21.85, "Zn": 10.17}, "how_its_cells_were_made": "The learned potential PET-MAD-S 1.6 cooled 6 melts of about 100 atoms (starting temperature 3700 to 4000 K) at 80 to 88 K/ps, with its pressure corrected to DFT's, to 45% of their starting temperature, and then to 300 K in a few ps. VASP, in r²SCAN+rVV10 without spin, then relaxed each glass's atoms and volume at 0 K. Springs kept the hot anions from pairing. So fast a quench leaves more disorder than a real glass has, and the composition may really crystallise or unmix.", "cell": "Number 6 of 6. One cell's values scatter about the glass's.", "atoms_in_the_cell": {"La": 6, "O": 63, "Si": 22, "Zn": 10}, "structure": {"method": "A learned potential's quench, last relaxed in r²SCAN+rVV10 by our DFT code.", "cubic_cell_side_angstrom": 11.323, "positions_angstrom": {"La": [[5.45, 5.33, 2.43], [1.99, 9.42, 9.6], [9.65, 0.09, 3.52], [7.52, 4.05, 10.51], [0.3, 6.38, 6.7], [5.52, 10.89, 7.81]], "O": [[2.55, 4.75, 9.17], [3.76, 9.85, 1.95], [8.74, 3.75, 7.89], [8.65, 7.11, 1.08], [3.62, 11.29, 9.83], [9.4, 11.03, 9.66], [0.06, 10.25, 8.04], [7.67, 5.36, 2.73], [3.93, 9.1, 8.32], [3.13, 7.07, 10.49], [2.13, 0.84, 0.59], [9.24, 10.09, 5.34], [8.69, 2.2, 10.3], [2.44, 1.75, 6.03], [6.21, 6.39, 0.15], [0.39, 2.79, 11.14], [3.26, 2.6, 10.47], [2.45, 10.43, 5.42], [9.97, 3.5, 3.53], [7.22, 8.93, 0.05], [10.36, 1.48, 8.04], [0.65, 0.53, 9.84], [2.73, 7.84, 6.28], [7.41, 8.27, 4.96], [7.34, 10.24, 2.51], [0.02, 3.99, 7.89], [0.6, 9.39, 0.07], [8.17, 1.82, 4.34], [7.78, 0.14, 0.31], [6.74, 10.78, 5.67], [8.08, 6.82, 9.8], [5.47, 6.34, 4.72], [10.38, 5.89, 2.7], [9.3, 6.22, 6.98], [1.27, 7.13, 8.73], [5.05, 1.39, 6.22], [6.85, 5.57, 7.4], [5.61, 1.2, 3.04], [6.35, 3.19, 1.15], [4.73, 1.08, 0.7], [7.73, 9.18, 7.44], [8.08, 4.32, 5.39], [2.47, 8.41, 3.72], [4.08, 3.24, 2.27], [2.24, 1.05, 3.53], [5.13, 4.38, 9.76], [0.37, 10.19, 2.63], [0.47, 8.55, 5.51], [4.16, 3.88, 5.64], [5.23, 8.47, 6.28], [0.78, 5.51, 10.76], [3.83, 2.76, 8.0], [9.5, 9.73, 1.37], [10.88, 0.47, 0.9], [0.42, 5.08, 4.9], [0.93, 4.05, 2.46], [10.08, 2.76, 5.91], [6.89, 0.6, 9.16], [4.39, 6.49, 7.9], [3.99, 7.04, 2.02], [5.13, 8.76, 3.69], [0.21, 0.41, 5.12], [9.31, 4.63, 0.7]], "Si": [[3.78, 3.65, 9.33], [8.96, 5.72, 1.88], [11.14, 4.67, 3.5], [3.79, 8.4, 2.76], [8.99, 3.13, 4.77], [3.88, 2.5, 6.39], [0.62, 1.24, 11.3], [2.02, 8.85, 5.19], [10.15, 2.97, 7.49], [1.94, 6.19, 9.87], [7.92, 10.03, 1.03], [5.85, 7.88, 4.88], [11.05, 10.11, 1.15], [5.26, 2.2, 1.79], [7.8, 9.58, 5.87], [3.52, 1.08, 10.96], [8.16, 0.7, 10.15], [7.54, 7.33, 11.23], [1.81, 0.61, 5.05], [4.05, 7.9, 7.26], [10.71, 0.14, 8.86], [8.24, 4.98, 6.88]], "Zn": [[5.48, 10.64, 2.57], [4.85, 6.34, 10.0], [7.96, 7.41, 8.02], [6.38, 1.2, 4.83], [2.35, 2.86, 2.85], [0.73, 3.82, 9.59], [2.17, 10.86, 2.29], [11.24, 4.48, 0.79], [10.95, 10.16, 6.2], [5.17, 5.29, 6.42]]}}, "density": {"method": "The volume that VASP's r²SCAN+rVV10 gave after the learned potential's quench.", "known_error": "It was 4% from the measured density (root mean square) in 45 oxide glasses and dense films.", "g_per_cm3": 3.56}, "thermal_conductivity": {"method": "Calculated by the harmonic theory of Allen and Feldman, in r²SCAN+rVV10 without spin, by our plane-wave PAW DFT code. That relaxed the cell's atoms again at its volume, to 0.003 eV/Å, and found its force constants by perturbation theory, at 500 eV and Γ. They were interpolated to 4×4×4 wavevectors, with the long-ranged forces of the Born charges. A mode's diffusivity sums its couplings to the others by the heat flux, and we gave that sum's delta function a Gaussian's standard deviation of 1.3 meV, which is four spacings of the lower half of the modes. The modes have Bose–Einstein statistics, and the structure is frozen at every temperature. Anharmonicity, the long free paths of sound waves, any electrons' heat and a film's interfaces are left out.", "known_error": "It usually reads low, and it failed its check on films. For about 55 bulk oxide glasses at room temperature, it gave a median 0.8 of the measured value, and 0.65 to 1.1 for eight in ten. About a quarter of those were measured as diffusivities, which we multiplied by our own heat capacities. For 19 oxide and nitride films the median was 0.8 too, but that range was 0.5 to 1.6, and it predicted the changes between one laboratory's films no better than assuming none. In–Zn and In–Ga–Zn oxides read 0.45 to 0.75, and no oxide of Hf or Zr could be checked. Other temperatures are nearly unchecked, and the cold values can be much lower still, as Si₃N₄'s was at 100 K.", "at_300_k_w_per_m_k": 0.553, "along_x_y_and_z_at_300_k_w_per_m_k": [0.539, 0.556, 0.563], "by_temperature_w_per_m_k": {"100 K": 0.337, "150 K": 0.421, "200 K": 0.478, "250 K": 0.52, "300 K": 0.553, "400 K": 0.599, "500 K": 0.63, "600 K": 0.651}}, "dielectric_response": {"method": "Perturbation theory in r²SCAN+rVV10 by our DFT code, on a shifted 2×2×2 mesh, with the ions' part from the harmonic modes at Γ. One soft mode can dominate that part in a cell.", "known_error": "These weren't themselves checked against measurements. In 356 oxide cells both constants were a median 2% above those of a method in VASP, whose static constant erred by about 25% against measured oxides. That one was 1.6 to 1.8 times too high for five of nine films with much La or Zr, and only 0.4 to 0.6 of the four highest measured constants, those of Nb₂O₅, SrTa₂O₆, LaLuO₃ and a bismuth borate.", "electronic_dielectric_constant": 2.72, "static_dielectric_constant": 7.94, "mean_born_charges_e": {"La": 3.93, "O": -1.8, "Si": 3.15, "Zn": 2.03}}, "run_times": ["r²SCAN+rVV10 relaxation, perturbation theory with a field and Allen–Feldman sums in our DFT code (101 atoms): 469 s on 16 vCPUs (AMD EPYC)."]}